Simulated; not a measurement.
{"formula": "La3Rh2", "space_group": "R-3c", "property": "orbital make-up of the electronic states", "method": {"name": "r²SCAN, with Löwdin's projections of the states", "program": "our DFT code", "known_error": "In our tests on 61 crystals, our DFT code and VASP agreed within 0.05 eV on a centre and 1 point on a share nine times in ten, but another choice of orbitals often changes a share by 10 to 60% of itself, and typically moves a centre by 0.1 eV, or by 0.3 for an early metal's d and 0.7 for a metal's p."}, "notes": ["Our DFT code projects the states on free atoms' orbitals, made orthogonal by Löwdin's method, and our own script averages over energy, so counts and shares are approximate.", "A shell's centre is the mean energy of the middle 80% of its filled states, over all its element's atoms, and its marks are the means around their 10% and 90% points. Its count includes its share of the bonds, so a formally empty shell has one too.", "Energies are from the Fermi level, and states are counted down to −12 eV, or −17 for La 5d. A shell may have gaps between its marks, so its centre is a mean and needn't be a level. Weight in a distant band can pull a mark far out, and the centre too.", "Densities of states are of both spins, and are converged to about 5%, except beside narrow peaks and in dips. Those at the Fermi level are averaged over about 0.1 eV, so beside a steep edge they take in its tail.", "The rest of the states lies in shells that aren't named, such as most elements' outer s, or in no orbital, as between the atoms. Most metals' empty p shells aren't projected on, so their neighbours' counts and shares take in part of that weight.", "The d shell of La is wide enough to take in part of the neighbours' states, so its weight in the filled states and at the Fermi level can be too high.", "The f shell of La is empty in the free atom, so its count is mixed in from other states, and its weight in the filled states and at the Fermi level depends much on the projection."], "structure": {"cell": {"a": 7.172, "c": 19.826}, "sites": [["La", "18e", 0.3356, 0, 0.25], ["Rh", "12c", 0, 0, 0.1702]], "relaxed_in": "r²SCAN", "starting_structure": "a calculated one from the Alexandria database"}, "values": {"filled_shells": {"La 5d": {"electrons_per_atom": 2.0, "centre_eV": -2.02, "lower_mark_eV": -3.4, "upper_mark_eV": -0.4}, "La 4f": {"electrons_per_atom": 0.2, "centre_eV": -2.12, "lower_mark_eV": -3.2, "upper_mark_eV": -0.4}, "Rh 4d": {"electrons_per_atom": 8.3, "centre_eV": -2.62, "lower_mark_eV": -3.4, "upper_mark_eV": -1.9}}, "states_at_the_fermi_level_per_eV_per_atom": 0.52, "mean_states_per_eV_per_atom_in_ranges_from_the_fermi_level": {"−1.5 to 0 eV": 0.56, "−0.3 to 0 eV": 0.52, "0 to 0.3 eV": 0.58, "0 to 1.5 eV": 1.22}, "shares_at_the_fermi_level_percent": {"La 5d": 62, "Rh 4d": 10, "La 4f": 6, "the rest": 22}, "states_at_the_fermi_level_per_eV_per_atom_of_its_element": {"La 5d": 0.53, "La 4f": 0.056, "Rh 4d": 0.13}}, "ground_state": {"method": "r²SCAN", "program": "our DFT code", "energy_above_hull_meV_per_atom": 22, "magnetic_order": "none"}, "notes_on_the_results": {"notes": ["Within 1.5 eV of the Fermi level the density of states, per eV and atom and averaged over about 0.1 eV, is highest (2.01) at +1.25 eV. Within 1.5 eV of the Fermi level it is lowest (0.41) at −0.85 eV."]}, "run_times": {"this_property": ["Our DFT code, r²SCAN single point with density of states (10 atoms, 6×6×6 k-mesh, 11×11×11 k-mesh for the density of states): 30 s on 16 vCPUs (AMD EPYC)."]}}